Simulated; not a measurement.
{"material": "GaN with Mg on 25% of the cation sites and Ti on 25% of the cation sites, stress-free", "wanted": "its permittivity, stiffness and piezoelectric constants", "series": ["GaN with n Mg on cation sites and n Ti on cation sites, in a cell of 48 formula units, stress-free: the number n changes", "GaN with 12 X on cation sites and 12 Ti on cation sites, in a cell of 48 formula units, stress-free: the element X changes", "GaN with 12 Mg on cation sites and 12 X on cation sites, in a cell of 48 formula units, stress-free: the element X changes"], "method": "Plane-wave PAW DFT in our DFT code, at 0 K, in a neutral periodic cell of 48 formula units, Ga24Mg12Ti12N48, with a smooth cutoff centred at 570 eV (510 in HSE06). Structures were searched with the learned potential PET-MAD, and relaxed on the forces of r²SCAN+rVV10. The cations are in one fixed quasi-random arrangement. The cell's a and c are relaxed, and it keeps its hexagonal shape. Values in r²SCAN, PBEsol, LDA and HSE06 are each relaxed again in that functional, on its own lattice. Gaps are between the last filled and the first empty level on four k-points that include Γ, after a search for lower electronic states. Optical permittivities and Born charges are by perturbation theory, on k-points that our DFT code refines. The ions' harmonic response, the stiffness and the Berry phases are by finite differences on a shifted 2×2×2 k-mesh, and in HSE06 on those four points.", "definitions": "Permittivities are relative and at fixed strain, stiffnesses are at fixed field, and piezoelectric constants are the proper ones. All are those of one domain, with no part from moving walls, hopping defects or a change of phase. Axis 3 is c, from a cation to the anion that it bonds along c, and the tensors are averaged about it. d33f = e33/C33 and e31f = e31 − e33·C13/C33 are a clamped film's, kt² = e33²/(e33² + ε₀·ε33·C33), and the sound speed is the longitudinal one at open circuit. The effective polar frequency is that at which one vibration with all the Born charges' strength would give the ions' part of the permittivity. The shifts are means along axis 3, for a field or a strain along it, and linearity is tested only there. Coordinations are Hoppe's effective ones.", "known_errors": ["Mean errors of r²SCAN+rVV10 against measurements at room temperature, with marks that were set beforehand: undoped wurtzites' stiffness, 5% on 15 values (mark 10%); undoped wurtzites' piezoelectric constants, 17% on 6 values (mark 20%); undoped wurtzites' static permittivity, 8% on 5 values (mark 15%); d33 in wurtzite alloys other than AlScN, 57% on 4 values (mark 30%), which misses; their gain in d33, 37% on 6 changes with doping (mark 50%); wurtzites' optical permittivity, 12% on 11 values (mark 10%) and 37% on 5 changes with doping (mark 50%), which misses.", "For GaN alone, the sizes were off by these amounts: static permittivity +0 to +1% (2 values); stiffness −2 to +5% (5 values); optical permittivity +1% (1 value).", "Most alloys' measured values are films' or resonators', and laboratories differ by up to about half, so that error may not all be the method's. Strained films, GaN's piezoelectric constants and hosts other than AlN, GaN and ZnO weren't checked against measurements.", "Against denser k-meshes, in three alloys, the semilocal permittivities, stiffnesses and e33 moved by 0.2% at most, and the shears' e by under 2%.", "In 8 polar cells VASP, along our DFT code's patterns of shifts, differed on average by 12.6% in the ions' part of ε33, 1.2% in e33 and 0.3% in C33.", "In 12 nitride alloys, the standard deviation between two or three quasi-random arrangements was 0 to 8% in e33, 1 to 12% in d33f and 0 to 5% in ε33."], "phases": {"wurtzite": {"static_permittivity_33": {"r²SCAN+rVV10": 12.77, "r²SCAN": 12.84, "PBEsol": 13.71, "LDA": 13.32, "HSE06": 12.51}, "static_permittivity_11": {"r²SCAN+rVV10": 10.99, "r²SCAN": 11.07, "PBEsol": 11.75, "LDA": 11.44, "HSE06": 10.74}, "optical_permittivity_33": {"r²SCAN+rVV10": 6.07, "r²SCAN": 6.05, "PBEsol": 6.67, "LDA": 6.6, "HSE06": 5.6}, "optical_permittivity_11": {"r²SCAN+rVV10": 5.86, "r²SCAN": 5.84, "PBEsol": 6.4, "LDA": 6.34, "HSE06": 5.44}, "e33_C_per_m2": {"r²SCAN+rVV10": 1.36, "r²SCAN": 1.28, "PBEsol": 1.36, "LDA": 1.45, "HSE06": 1.28}, "e31_C_per_m2": {"r²SCAN+rVV10": -0.44, "r²SCAN": -0.4, "PBEsol": -0.44, "LDA": -0.48, "HSE06": -0.39}, "e15_C_per_m2": {"r²SCAN+rVV10": -0.21, "r²SCAN": -0.19, "PBEsol": -0.22, "LDA": -0.24, "HSE06": -0.18}, "d33_pm_per_V": {"r²SCAN+rVV10": 8.8, "r²SCAN": 8.0, "PBEsol": 9.5, "LDA": 9.9, "HSE06": 7.9}, "d31_pm_per_V": {"r²SCAN+rVV10": -3.5, "r²SCAN": -3.2, "PBEsol": -3.8, "LDA": -4.0, "HSE06": -3.1}, "d15_pm_per_V": {"r²SCAN+rVV10": -2.7, "r²SCAN": -2.4, "PBEsol": -3.1, "LDA": -3.2, "HSE06": -2.3}, "d33f_pm_per_V": {"r²SCAN+rVV10": 5.51, "r²SCAN": 5.16, "PBEsol": 5.86, "LDA": 5.96, "HSE06": 5.11}, "e31f_C_per_m2": {"r²SCAN+rVV10": -1.07, "r²SCAN": -0.98, "PBEsol": -1.09, "LDA": -1.2, "HSE06": -0.97}, "thickness_coupling_kt2_percent": {"r²SCAN+rVV10": 6.2, "r²SCAN": 5.5, "PBEsol": 6.2, "LDA": 6.8, "HSE06": 5.6}, "C33_GPa": {"r²SCAN+rVV10": 247, "r²SCAN": 248, "PBEsol": 232, "LDA": 244, "HSE06": 251}, "C11_GPa": {"r²SCAN+rVV10": 282, "r²SCAN": 280, "PBEsol": 265, "LDA": 281, "HSE06": 286}, "C12_GPa": {"r²SCAN+rVV10": 131, "r²SCAN": 127, "PBEsol": 126, "LDA": 136, "HSE06": 129}, "C13_GPa": {"r²SCAN+rVV10": 115, "r²SCAN": 111, "PBEsol": 111, "LDA": 120, "HSE06": 113}, "C44_GPa": {"r²SCAN+rVV10": 78, "r²SCAN": 78, "PBEsol": 72, "LDA": 74, "HSE06": 81}, "sound_speed_along_c_km_per_s": {"r²SCAN+rVV10": 7.5, "r²SCAN": 7.5, "PBEsol": 7.28, "LDA": 7.38, "HSE06": 7.55}, "gap_eV": {"r²SCAN+rVV10": 1.78, "r²SCAN": 1.79, "PBEsol": 1.53, "LDA": 1.49, "HSE06": 2.78}, "lattice_constants_A": {"r²SCAN+rVV10": [3.258, 5.163], "r²SCAN": [3.263, 5.177], "PBEsol": [3.261, 5.168], "LDA": [3.231, 5.119], "HSE06": [3.261, 5.168]}, "what_explains_them_in_r²SCAN+rVV10": {"c_over_a": 1.585, "mean_u": 0.3836, "least_and_most_buckling_of_a_column_A": [0.48, 0.68], "volume_per_cation_site_A3": 23.73, "density_g_per_cm3": 4.683, "by_element": {"Ga": {"coordination": 3.9, "bond_A": 1.95, "bader_charge_e": 1.65, "born_charge_11_33_e": [2.77, 2.88], "shift_against_N_pm_per_MV_per_cm": 0.3, "shift_against_N_pm_per_percent_of_strain": 0.9}, "Mg": {"coordination": 3.9, "bond_A": 2.064, "bader_charge_e": 1.7, "born_charge_11_33_e": [1.96, 2.1], "shift_against_N_pm_per_MV_per_cm": 0.33, "shift_against_N_pm_per_percent_of_strain": 1.5}, "Ti": {"coordination": 3.9, "bond_A": 1.918, "bader_charge_e": 2.03, "born_charge_11_33_e": [3.49, 3.71], "shift_against_N_pm_per_MV_per_cm": 0.26, "shift_against_N_pm_per_percent_of_strain": 1.38}, "N": {"coordination": 3.8, "bond_A": 1.962, "bader_charge_e": -1.76, "born_charge_11_33_e": [-2.75, -2.89]}}, "largest_shear_stress_that_the_held_shape_leaves_GPa": 0.7, "effective_polar_frequency_11_33_per_cm": [550, 502], "ions'_part_of_the_permittivity_33": {"linear": 6.69, "between fields of ±1 MV/cm": 6.69}, "with_the_ions_clamped": {"e33_C_per_m2": -0.88, "C33_GPa": 368}, "ions'_part_of_e33_C_per_m2": {"linear": 2.24, "between strains of ±0.5%": 2.24}}}}, "changes": {"from": "GaN, stress-free", "the wurtzite phase's static permittivity along c": {"r²SCAN+rVV10": 2.23, "r²SCAN": 2.21, "PBEsol": 2.52, "LDA": 2.62, "HSE06": 2.23, "methods_agree_on_the_sign": "yes"}, "the wurtzite phase's e33, in C/m²": {"r²SCAN+rVV10": 0.57, "r²SCAN": 0.55, "PBEsol": 0.61, "LDA": 0.64, "HSE06": 0.51, "methods_agree_on_the_sign": "yes"}, "the wurtzite phase's d33 with its plane clamped, in pm/V": {"r²SCAN+rVV10": 3.55, "r²SCAN": 3.34, "PBEsol": 3.9, "LDA": 3.98, "HSE06": 3.19, "methods_agree_on_the_sign": "yes"}, "the wurtzite phase's thickness coupling kt², in %": {"r²SCAN+rVV10": 4.6, "r²SCAN": 4.1, "PBEsol": 4.7, "LDA": 5.1, "HSE06": 4.0, "methods_agree_on_the_sign": "yes"}, "the wurtzite phase's C33, in GPa": {"r²SCAN+rVV10": -157, "r²SCAN": -151, "PBEsol": -150, "LDA": -165, "HSE06": -150, "methods_agree_on_the_sign": "yes"}}, "r²SCAN+rVV10_structure_of_the_wurtzite_phase": {"cell_A": [[9.773, 0.0, 0.0], [0.0, 11.285, 0.0], [0.0, 0.0, 10.327]], "fractional_positions": {"Ga": "0.9961 0.0001 0.0040; 0.1695 0.2469 0.0043; 0.9987 0.0044 0.5031; 0.1656 0.2480 0.5045; 0.0007 0.1706 0.7519; 0.1629 0.4124 0.7476; 0.9943 0.6652 0.2519; 0.9993 0.4979 0.5052; 0.9988 0.6626 0.7464; 0.3282 0.1642 0.2528; 0.5006 0.4148 0.2550; 0.4977 0.2466 0.5064; 0.4998 0.9267 0.2537; 0.4986 0.9202 0.7489; 0.8352 0.2478 0.9955; 0.6701 0.0010 0.5043; 0.8382 0.2460 0.5047; 0.6652 0.1706 0.7500; 0.8307 0.4155 0.7481; 0.6638 0.4973 0.9957; 0.8349 0.9201 0.2551; 0.6690 0.4962 0.5057; 0.8354 0.7528 0.5028; 0.6709 0.6644 0.7495", "Mg": "0.0051 0.1636 0.2480; 0.1691 0.4128 0.2495; 0.1638 0.9196 0.2466; 0.1655 0.9175 0.7495; 0.3347 0.0007 0.9966; 0.3314 0.0018 0.5036; 0.3363 0.1648 0.7469; 0.5010 0.4149 0.7478; 0.3316 0.4990 0.0000; 0.3323 0.6694 0.7442; 0.6698 0.0007 0.9969; 0.8332 0.7533 0.9944", "Ti": "0.9990 0.4980 0.9952; 0.1645 0.7506 0.9989; 0.1601 0.7523 0.5000; 0.5004 0.2529 0.9980; 0.5015 0.7509 0.9963; 0.3341 0.6664 0.2455; 0.3296 0.4965 0.5004; 0.5056 0.7527 0.4991; 0.6676 0.1656 0.2495; 0.8332 0.4156 0.2487; 0.6699 0.6675 0.2485; 0.8364 0.9203 0.7486", "N": "0.9876 0.9950 0.1875; 0.1747 0.2472 0.1870; 0.9997 0.1676 0.4464; 0.1650 0.4205 0.4492; 0.9896 0.0077 0.6916; 0.1590 0.2527 0.6913; 0.0007 0.1672 0.9426; 0.1542 0.4149 0.9404; 0.9890 0.5015 0.1854; 0.1641 0.7351 0.1912; 0.9942 0.6631 0.4408; 0.1526 0.9083 0.4496; 0.9955 0.4980 0.6926; 0.1536 0.7445 0.6792; 0.0057 0.6592 0.9375; 0.1559 0.9070 0.9537; 0.3416 0.0017 0.1988; 0.5059 0.2516 0.1943; 0.3329 0.1769 0.4403; 0.5036 0.4176 0.4440; 0.3397 0.9926 0.6984; 0.5103 0.2477 0.6867; 0.3401 0.1792 0.9474; 0.5047 0.4140 0.9495; 0.3448 0.5090 0.2048; 0.5048 0.7510 0.1935; 0.3354 0.6691 0.4396; 0.5138 0.9098 0.4425; 0.3235 0.4962 0.6793; 0.5143 0.7513 0.6795; 0.3327 0.6776 0.9486; 0.5072 0.9023 0.9378; 0.6682 0.0032 0.2003; 0.8243 0.2573 0.1890; 0.6697 0.1660 0.4370; 0.8341 0.4149 0.4367; 0.6700 0.0024 0.6931; 0.8327 0.2520 0.6928; 0.6673 0.1751 0.9414; 0.8329 0.4170 0.9416; 0.6692 0.5015 0.1935; 0.8282 0.7482 0.1992; 0.6704 0.6649 0.4370; 0.8329 0.9163 0.4455; 0.6755 0.5047 0.6890; 0.8350 0.7494 0.6923; 0.6598 0.6608 0.9396; 0.8402 0.9213 0.9265"}}, "run_times": ["one phase's search with PET-MAD, and its r²SCAN+rVV10 relaxations in our DFT code, 2 runs (96 atoms): 131 to 188 s each on 8 vCPUs (AMD EPYC).", "r²SCAN+rVV10 relaxations and responses to fields and strains, for 1 phase, in our DFT code (96 atoms): 116 s on one H200.", "the phases relaxed again in r²SCAN, in our DFT code, with steps from PET-MAD (96 atoms): 69 s on 8 vCPUs (AMD EPYC).", "r²SCAN relaxations and responses to fields and strains, for 1 phase, in our DFT code (96 atoms): 85 s on one H200.", "the phases relaxed again in PBEsol, in our DFT code, with steps from PET-MAD (96 atoms): 59 s on 8 vCPUs (AMD EPYC).", "PBEsol relaxations and responses to fields and strains, for 1 phase, in our DFT code (96 atoms): 75 s on one H200.", "the phases relaxed again in LDA, in our DFT code, with steps from PET-MAD (96 atoms): 62 s on 8 vCPUs (AMD EPYC).", "LDA relaxations and responses to fields and strains, for 1 phase, in our DFT code (96 atoms): 59 s on one H200.", "HSE06 relaxations and responses to fields and strains, for 1 phase, in our DFT code (96 atoms): 190 s on one H200."]}